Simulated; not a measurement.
{"formula": "Ca3TeO6", "space_group": "R-3", "property": "electric field gradients and quadrupole couplings", "method": {"name": "r²SCAN", "program": "dft", "known_error": "In our tests on 74 crystals, 83 quadrupole couplings of various elements lay typically 10% from the measured ones, and within 25% four times in five, though small ones can be far off."}, "notes": ["The gradients are for atoms at rest. Vzz is the tensor's principal value of largest size. A coupling is the size of eQVzz/h, for the isotope's tabulated quadrupole moment Q (Stone, IAEA, INDC(NDS)-0833, 2021). A site's number counts its element's sites in the structure's order.", "Spin–orbit coupling is left out, which can move the gradients at and beside Te. In our tests it moved some heavy elements' by next to nothing, and Bi's in Bi₂Se₃ by over half.", "The remaining notes are on the crystal's structure and ground state.", "The gap in r²SCAN is typically 20 to 30% too narrow, by our tests."], "caution": "The crystal's structure or ground state is in some doubt; see the notes after the results.", "values": {"sites": {"Ca1": {"Vzz_1e21_V_per_m2": 1.85, "asymmetry": 0.0, "isotope": "43Ca", "quadrupole_coupling_size_MHz": 1.83, "highest_NQR_line_MHz": 0.392}, "Ca2": {"Vzz_1e21_V_per_m2": 3.8, "asymmetry": 0.0, "isotope": "43Ca", "quadrupole_coupling_size_MHz": 3.75, "highest_NQR_line_MHz": 0.804}, "Te": {"Vzz_1e21_V_per_m2": -1.31, "asymmetry": 0.0}, "O": {"Vzz_1e21_V_per_m2": 9.98, "asymmetry": 0.18, "Vzz_axis": "towards a neighbouring Te", "isotope": "17O", "quadrupole_coupling_size_MHz": 6.18, "highest_NQR_line_MHz": 1.84}}}, "structure": {"cell": {"a": 5.771, "c": 13.804}, "sites": [["Ca", "3a", 0, 0, 0], ["Ca", "6c", 0, 0, 0.2691], ["Te", "3b", 0, 0, 0.5], ["O", "18f", 0.0421, 0.2887, 0.5821]], "relaxed_in": "r²SCAN", "starting_structure": "a calculated one from the Alexandria database"}, "ground_state": {"method": "r²SCAN", "program": "dft", "energy_above_hull_meV_per_atom": 30, "magnetic_order": "none"}, "notes_on_the_results": {"notes": ["By Löwdin's projections, O's p orbital along the axis of Vzz holds 1.52 electrons, and the two across it 1.79 each on average. These counts move charge from anions to cations, so they compare only between sites with like neighbours, and to about 0.03 electron. In our tests such counts followed large changes of a gradient, but not always those of about 10%.", "The remaining notes are on the crystal's structure and ground state.", "The crystal lies 30 meV per atom above another structure of this formula, one built by analogy with a form of Mg₃TeO₆, in space group R-3 too but with its atoms arranged differently.", "Another structure of this formula, one from the Materials Project in space group P2_1/c, lies 28 meV per atom below the crystal."]}, "run_times": {"this_property": ["r²SCAN single point with electric field gradients (10 atoms, 7×7×7 k-mesh): 12 s on 4 vCPUs (Intel Xeon).", "r²SCAN single point (10 atoms, 7×7×7 k-mesh): 12 s on 4 vCPUs (AMD EPYC).", "Together these used 96 vCPU-seconds."]}}